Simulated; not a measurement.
{"formula": "RbAuUSeS2", "space_group": "Cmcm", "property": "Bader charges", "method": {"name": "r²SCAN+rVV10, with Bader's analysis of the density", "program": "our DFT code", "known_error": "In our tests on over 100 crystals, our DFT code's and VASP's mean charges of an element differed by 0.01 e in the median, and by about 0.3 e at most, in perchlorates, where our DFT code's match a calculation with all the electrons."}, "notes": ["A Bader charge is not an oxidation state: in a salt it's usually smaller, and in an alloy it also counts how the atoms share the space.", "Our own script averages the atoms' charges, and gives any maximum of the density on a bond between two like atoms of a non-metal or metalloid to those atoms.", "The values leave out spin–orbit coupling.", "The remaining notes are on the crystal's structure and ground state.", "A partly filled 5f shell has several states in r²SCAN, and a calculation can end in one that is up to 0.1 eV per atom above the lowest, with another gap and another ranking of the magnetic orders.", "The ground state's moments on uranium are the spins alone, without the orbital moments that spin–orbit coupling brings. The real moments on uranium, and their order, may be quite different, or they may vanish.", "r²SCAN puts the filled 5f levels of uranium too high and the empty ones too low, so the real gap may be much wider than r²SCAN's.", "The ground state leaves out spin–orbit coupling, which may narrow its gap.", "r²SCAN+rVV10 can choose the wrong magnetic order, or give one to a crystal that really has none."], "caution": "The crystal's structure or ground state is in some doubt; see the notes after the results.", "values": {"mean_charges_e": {"Rb": 0.82, "Au": -0.08, "U": 2.04, "Se": -0.84, "S": -0.97}, "mean_basin_volumes_Å3": {"Rb": 27.5, "Au": 23.0, "U": 19.6, "Se": 29.6, "S": 30.7}}, "structure": {"cell": {"a": 4.123, "b": 14.725, "c": 10.619}, "sites": [["Rb", "4c", 0, 0.2495, 0.25], ["Au", "4c", 0, 0.5526, 0.25], ["U", "4a", 0, 0, 0], ["Se", "4c", 0, 0.931, 0.25], ["S", "8f", 0, 0.3802, 0.5426]], "relaxed_in": "r²SCAN+rVV10", "starting_structure": "a calculated one from the Open Quantum Materials Database"}, "ground_state": {"method": "r²SCAN+rVV10", "program": "our DFT code", "energy_above_hull_meV_per_atom": 12, "magnetic_order": "antiferromagnetic"}, "notes_on_the_results": {"notes": ["The remaining notes are on the crystal's structure and ground state.", "Against the structure on which the magnetic orders were first compared, the lowest one's relaxation strains the crystal by up to 1.7% and shifts atoms by up to 0.04 Å."]}, "run_times": {"this_property": ["Our DFT code, r²SCAN+rVV10 single point with Bader charges (12 atoms, 120 k-points, spin-polarised): 1.9 min on 16 vCPUs (Intel Xeon)."]}}